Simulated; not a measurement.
{"formula": "MgCo3C", "space_group": "Pm-3m", "property": "optical response and colour of a metal", "method": {"name": "r²SCAN", "program": "dft", "known_error": "In our tests on 21 metals, its reflectance near 633 nm missed the measured one by 4 percentage points in the median, but by 19 to 28 in copper, TiN and AuAl₂, and in an earlier test by 38 in VN."}, "notes": ["The spectrum is that of independent particles, without local fields or spin–orbit coupling. The free electrons' damping isn't calculated, but taken as 0.1 eV. The transitions between bands are smeared by 0.1 eV, and their lifetimes, which would smooth peaks and dips, are left out.", "A reflectance is a flat surface's at normal incidence, and the colour is that of its mirror reflection in daylight. They and ε are means over polarisations. The film is free-standing and has that mean ε, and the sunlight is AM1.5G. The sphere is far smaller than the wavelength, and a value for a range is a mean over photon energy. The dip is the lowest clear local minimum from 390 to 750 nm, and its place is only rough.", "These are the figures of the magnetic order that is given, and can change much with that order. The plasma energy and colour can be far off if the moments are false. Its magnetic order, with its orbitals, has less symmetry than the structure, and so adds to any difference between polarisations. Domains, or warmth, would average that part out.", "The lowest plasmon is taken as the first energy at which ε₁ rises through zero with an ε₂ under 2, or under 5 if that zero is sharp. The strongest peak of energy loss can lie far higher. Over 8 eV ε₁ often grazes zero, so the plasmon can be many eV wide, and another zero could have counted. Its energy hasn't been tested against measurement.", "The remaining notes are on the crystal's structure and ground state.", "r²SCAN puts the magnetic metals Cr, Fe and Co too low in energy beside many of their compounds, so one that has been made can seem unstable, most of all where that element is among its competing phases.", "r²SCAN can give a metal moments that are too large, or that the real one lacks, and can choose the wrong order."], "caution": "The crystal's structure or ground state is in some doubt; see the notes after the results.", "values": {"unscreened_plasma_energy_of_free_electrons_eV": 2.31, "lowest_plasmon_eV": 16.88, "interband_onset_eV": null, "reflectance_percent": {"450 nm": 54, "550 nm": 52, "633 nm": 57, "650 nm": 57}, "permittivity_at_633_nm": {"ε1": -2.4, "ε2": 21}, "dip_in_reflectance": {"wavelength_nm": 520, "reflectance_percent": 50}, "interband_ε2": {"0.5 eV": 22, "0.75 eV": 36, "1 eV": 41, "1.25 eV": 41, "1.5 eV": 29, "2 eV": 20, "3 eV": 8.4, "5 eV": 5.7}, "plasmonic_quality_−ε1/ε2_at_633_nm": 0.11, "colour_CIELAB": {"L*": 78, "a*": 4, "b*": 0, "C*": 4}, "sunlight_absorbed_by_an_opaque_piece_percent": 44, "daylight_through_a_10_nm_film_percent": 26, "width_of_hyperbolic_range_eV": null, "absorption_of_a_small_sphere_in_water_um2_per_um3": {"400 to 700 nm": 19, "700 to 1350 nm": 4.3}, "mean_interband_ε2_from_800_to_2500_nm": 36}, "structure": {"cell": {"a": 3.767}, "sites": [["Mg", "1a", 0, 0, 0], ["Co", "3c", 0, 0.5, 0.5], ["C", "1b", 0.5, 0.5, 0.5]], "relaxed_in": "r²SCAN", "starting_structure": "a calculated one from the Materials Project"}, "ground_state": {"method": "r²SCAN", "program": "dft", "energy_above_hull_meV_per_atom": 53, "magnetic_order": "antiferromagnetic"}, "notes_on_the_results": {"notes": ["The free electrons' plasma energy is 2.31 eV (2.4 along a, 2.4 along b and 2.2 along c). The mean ε₁ first rises through zero at 0.34 eV, but with an ε₂ of 36 that is too damped to count as a plasmon. The lowest zero that is sharp, or has little loss, is the plasmon at 16.88 eV.", "Up to 8 eV, the mean ε₂ of the transitions between bands has a local peak of 45 at 1.1 eV. It is already over 1 at 0.3 eV, the lowest energy that is looked at, so no onset is given. A clear window, in which it stays under 1 just above the plasmon, is looked for only where the plasmon lies under 5 eV.", "Between 0.5 and 5 eV, a small sphere of it in water absorbs with its most prominent peak at 3.08 eV, where its cross-section for each volume is 40 μm² per μm³ and ε is −2.2 + 8.0i for the polarisation that absorbs most. By 5 eV that cross-section has risen further, to 58. The sphere's plasmon needs ε₁ near −3.5 and a small ε₂.", "From 1.25 eV to 1.87 eV, ε₁ is negative for one polarisation and positive for another, and that is the widest of several such stretches. But to count as hyperbolic it has to be larger in size than ε₂ in both, and no such range is 0.05 eV wide. Within that stretch it comes nearest at 1.44 eV, where ε is −13 + 37i along c and 5.8 + 27i along b.", "The order of its spins splits polarisations that the structure makes alike, so its contrast between polarisations and any hyperbolic range may owe something to that order, and aren't given as values.", "The remaining notes are on the crystal's structure and ground state.", "In its magnetic order, a distortion strains the crystal by up to 1.4%, which is averaged out in the structure that is given."]}, "run_times": {"this_property": ["r²SCAN single point with independent-particle optics (10 atoms, 1,024 k-points, 66 empty bands, spin-polarised): 11 min on 16 vCPUs (AMD EPYC)."]}}